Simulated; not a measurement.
{"formula": "LiCdP", "space_group": "F-43m", "property": "an insulator's quasiparticle gap, as photoemission measures it", "method": {"name": "a repeat of G₀W₀, starting from the crystal as relaxed in r²SCAN", "program": "VASP 6.6.1", "settings": {"start": "r²SCAN"}, "as_run": ["G₀W₀ was repeated only on a coarser k-mesh and with the smaller bases, with no estimate of the repeat's own error. The corrections for finer meshes and for the largest basis are our DFT code's in both results, and are unchecked."], "by_quantity": ["band gap, least direct gap: G₀W₀ from r²SCAN"], "the_first_calculation_in_general": "One step of many-body perturbation theory corrects a starting functional's band edges for screened exchange and correlation. Excitons, phonons and spin–orbit coupling, which usually lower absorption edges, are left out. Started from r²SCAN it averaged 0.1 eV above 24 simple solids' measured gaps, and started from HSE06 0.3, scattering by 0.2. From r²SCAN, shallow filled d levels left gaps too narrow, by 1.4 eV in CuCl and 0.5 in ZnO, probably partly because our basis is incomplete. Our DFT code calculates the quasiparticle levels. Our own scripts extrapolate them in plane waves and k-points, interpolate the corrections onto the crystal's denser bands, and for heavy atoms may estimate spin–orbit coupling from its effect in r²SCAN."}, "notes": ["VASP repeated G₀W₀ from r²SCAN on the ground state's structure, with its own PAW files, on 125 k-points. VASP also repeated the runs that extrapolate the basis, up to a cutoff of 400 eV in the screening, on a coarse mesh. The corrections for finer meshes and higher cutoffs are our DFT code's."], "caution": "Some of these results are doubtful; see the notes after them.", "values": {"band_gap_by_G₀W₀_from_r²SCAN_in_eV": 1.49, "least_direct_gap_by_G₀W₀_from_r²SCAN_in_eV": 1.49, "excess_of_the_least_direct_gap_over_the_band_gap_by_G₀W₀_from_r²SCAN_in_eV": 0}, "structure": {"cell": {"a": 6.092}, "sites": [["Li", "4a", 0, 0, 0], ["Cd", "4b", 0.5, 0.5, 0.5], ["P", "4c", 0.25, 0.25, 0.25]], "relaxed_in": "r²SCAN", "starting_structure": "a calculated one from the Open Quantum Materials Database"}, "notes_on_the_results": {"notes": ["Band gap by G₀W₀: 1.49 eV with VASP's runs in place of those of our DFT code, against 1.44 from our DFT code alone.", "G₀W₀ was repeated only on a coarser k-mesh and with the smaller bases, with no estimate of the repeat's own error. The corrections for finer meshes and for the largest basis are our DFT code's in both results, and are unchecked."]}, "run_times": {"this_calculation": ["VASP, G₀W₀@r²SCAN quasiparticle energies with their ground state, 4 runs (3 atoms): from 45 s (2×2×2 k-mesh, 144 bands, 100 eV screening cutoff) to 2.9 min (5×5×5 k-mesh, 144 bands, 100 eV screening cutoff) on 16 vCPUs (Intel Xeon), summing to 7.0 min."]}}